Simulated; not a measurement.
{"formula": "Co3Pt12Cu", "space_group": "P4/mmm", "property": "magnetocrystalline anisotropy and orbital moments", "method": {"name": "r²SCAN with spin–orbit coupling, in the projected form, by second variation, summed by tetrahedra", "program": "dft", "known_error": "On 20 ferromagnetic metals in our tests, given their measured structures and orders, it had the measured easy direction for 16 and the anisotropy constant within a factor of two for 10, but another order can reverse its sign. r²SCAN has no unique form for spins that can tilt. On 60 random magnets with small cells, in the DFT code but with smearing, older PAW data and coarser k-meshes, the spin–orbit part in its multicollinear form, which we trust less, differed from the projected form's by a median of 21%, and had the other sign for 6. In the projected form, second variation came within 10% of self-consistent runs for 56 of the 58 of those that had both."}, "notes": ["The anisotropy field is 2K/M, the magnetic hardness is √(K/μ₀M²), and the bound on the energy product is for a coercivity as large as that field.", "With so heavy an element, second variation can be a third off a self-consistent result.", "The anisotropy is for 0 K, and includes the dipolar energy. We haven't tested the orbital moments against measurements.", "An element's sites are numbered as they come in the structure.", "The remaining notes are on the crystal's structure and ground state.", "r²SCAN can give a metal moments that are too large, or that the real one lacks, and can choose the wrong order."], "caution": "The crystal's structure or ground state is in some doubt; see the notes after the results.", "values": {"anisotropy_constant_MJ_per_m3": 0.52, "anisotropy_energy_meV_per_magnetic_atom": 0.25, "easy_axis": "c", "direction_is_clear_of_the_k_point_error": true, "anisotropy_field_T": 2.7, "magnetic_hardness_parameter": 1.67, "bound_on_the_energy_product_kJ_per_m3": 46, "spin_magnetisation_T": 0.48, "orbital_moments_μB": {"spins along c": {"Co1": 0.08, "Co2": 0.051, "Pt1": 0.058, "Pt2": 0.033, "Pt3": 0.049, "Pt4": 0.066, "Pt5": 0.04, "Cu": -0.011}, "spins along a": {"Co1": 0.074, "Co2": 0.062, "Pt1": 0.07, "Pt2": 0.041, "Pt3": 0.055, "Pt4": 0.062, "Pt5": 0.039, "Cu": -0.005}}}, "structure": {"cell": {"a": 3.871, "c": 15.455}, "sites": [["Co", "1a", 0, 0, 0], ["Co", "2g", 0, 0, 0.2512], ["Pt", "1c", 0.5, 0.5, 0], ["Pt", "1d", 0.5, 0.5, 0.5], ["Pt", "2h", 0.5, 0.5, 0.2501], ["Pt", "4i", 0, 0.5, 0.1252], ["Pt", "4i", 0, 0.5, 0.3747], ["Cu", "1b", 0, 0, 0.5]], "relaxed_in": "r²SCAN", "starting_structure": "a calculated one from the Alexandria database"}, "ground_state": {"method": "r²SCAN", "program": "dft", "energy_above_hull_meV_per_atom": 0, "magnetic_order": "ferromagnetic", "kind_of_order_is_decided_in_this_method": false}, "notes_on_the_results": {"notes": ["Spin–orbit coupling is added to the collinear state by second variation. In r²SCAN the spin moments within atomic spheres are Co1 2.29, Co2 2.31, Pt1 0.33, Pt2 0.13, Pt3 0.27, Pt4 0.31, Pt5 0.20 μB. The magnetic atoms are taken to be those of Co1 and Co2.", "The easy axis is c. Spins at right angles to it, along a, cost 0.250 meV per magnetic atom more, so K = 0.52 MJ/m³, to within about 0.11 from the k-points and how they are summed.", "In meV per magnetic atom, the energy along a less that along c is made of +0.151 from spin–orbit coupling in second variation with smearing, +0.109 from removing the smearing and −0.010 from the dipolar fields between the atoms (without a sample's shape). Half the change in each element's spin–orbit energy is Co −0.139, Pt +0.353, Cu −0.026. That splits what two elements cause together equally between them, and would add up to the first part if second order were exact. The shares leave out what removing the smearing adds, so they are at best a rough guide to which element causes the anisotropy.", "Orbital moments are means over a site's atoms, projected on orthogonalised (Löwdin) atomic orbitals, in second variation, and positive where parallel to the atom's spin.", "The dipolar part is summed over the spin density of the run without spin–orbit coupling. It leaves out each atom's field on itself, taking an atom to be all the points that lie nearest to it.", "In its projected form, r²SCAN sees the spin density only along the direction that is being tested, so a tilt of the spins away from that direction has no exchange field.", "The finest k-mesh has 5,400 points. The directions' energies are summed on it by tetrahedra, which have no smearing but converge more slowly with the k-mesh. The density, the spin and orbital moments and the elements' shares have a Gaussian smearing of 0.1 eV. The PAW data and the cutoff, of 627 eV, are the defaults of the DFT code.", "The remaining notes are on the crystal's structure and ground state.", "The magnetic order is undecided, since the lowest states are too close to rank with confidence."]}, "run_times": {"this_property": ["r²SCAN single point (16 atoms, 200 k-points, spin-polarised): 43 s on 8 vCPUs (Intel Xeon).", "NumPy and SciPy, dipolar sum over the spin density: 8 s on 8 vCPUs (Intel Xeon).", "r²SCAN single point with force-theorem magnetic anisotropy, continued from the converged state, 2 runs (16 atoms, 200 k-points, spin-polarised): 5.5 min (1,600-point k-mesh for the non-self-consistent bands) and 12 min (5,400-point k-mesh for the non-self-consistent bands) on 8 vCPUs (Intel Xeon).", "Together these used 2.5 vCPU-hours."]}}